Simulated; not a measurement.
{"material": "amorphous Si₅₇B₂₄Al₁₉ oxide", "nominal_atomic_percent": {"Al": 6.82, "B": 8.62, "O": 64.09, "Si": 20.47}, "how_its_cells_were_made": "The learned potential PET-MAD-S 1.6 cooled 6 melts of about 103 atoms (starting temperature 4100 to 4500 K) at 110 to 120 K/ps, with its pressure corrected to DFT's, to 45% of their starting temperature, and then to 300 K in a few ps. VASP, in r²SCAN+rVV10 without spin, then relaxed each glass's atoms and volume at 0 K. Springs kept the hot anions from pairing. So fast a quench leaves more disorder than a real glass has, and the composition may really crystallise or unmix.", "cell": "Number 2 of 6. One cell's values scatter about the glass's.", "atoms_in_the_cell": {"Al": 7, "B": 9, "O": 66, "Si": 21}, "structure": {"method": "A learned potential's quench, last relaxed in r²SCAN+rVV10 by our DFT code.", "cubic_cell_side_angstrom": 11.216, "positions_angstrom": {"Al": [[4.83, 5.08, 5.15], [3.91, 7.88, 2.51], [5.86, 9.84, 10.3], [3.47, 7.25, 5.89], [3.75, 1.06, 10.38], [6.96, 7.92, 1.77], [2.14, 9.36, 7.05]], "B": [[9.62, 8.85, 9.23], [0.73, 7.43, 5.27], [6.86, 9.41, 5.54], [2.39, 2.64, 7.5], [5.22, 7.89, 4.46], [9.59, 7.54, 4.87], [10.93, 1.71, 10.54], [8.1, 10.78, 8.86], [8.59, 3.82, 7.47]], "O": [[8.21, 0.84, 3.18], [7.26, 6.35, 1.15], [5.13, 1.95, 9.9], [5.62, 4.23, 1.01], [8.73, 0.3, 7.95], [1.97, 1.85, 6.46], [3.72, 2.81, 7.73], [3.38, 6.73, 9.89], [4.34, 1.33, 5.57], [8.36, 8.92, 1.74], [10.77, 1.88, 7.27], [1.33, 9.7, 10.89], [10.76, 8.05, 5.37], [2.75, 2.07, 0.03], [4.96, 4.89, 3.47], [6.05, 9.17, 0.76], [1.44, 3.35, 8.21], [1.03, 9.81, 8.27], [9.86, 4.19, 7.92], [3.74, 9.55, 2.05], [3.07, 5.48, 5.81], [3.69, 7.91, 4.25], [7.3, 9.14, 6.84], [10.38, 8.38, 10.21], [7.3, 1.43, 0.78], [9.42, 7.5, 3.53], [5.43, 3.73, 5.98], [6.37, 2.65, 2.96], [5.7, 7.76, 3.05], [3.54, 8.09, 7.52], [11.02, 8.58, 1.57], [9.64, 1.61, 10.99], [2.82, 0.1, 9.29], [2.25, 4.7, 0.1], [3.85, 2.76, 2.44], [5.62, 9.08, 5.13], [0.48, 4.31, 6.09], [2.59, 10.56, 5.9], [8.43, 2.68, 6.71], [9.69, 8.46, 7.92], [3.39, 6.75, 1.34], [7.68, 2.37, 9.56], [4.7, 10.94, 11.17], [8.19, 3.91, 0.45], [1.16, 7.05, 11.19], [7.69, 7.02, 8.34], [0.34, 2.91, 10.73], [0.25, 0.63, 9.9], [5.27, 6.77, 5.44], [1.75, 7.93, 6.01], [6.64, 5.29, 10.08], [1.29, 2.9, 1.93], [5.25, 6.18, 8.13], [2.26, 1.24, 3.93], [6.78, 11.12, 9.32], [7.46, 4.55, 7.7], [8.57, 9.72, 9.57], [9.47, 0.55, 5.45], [8.63, 7.19, 5.77], [10.0, 10.11, 3.44], [5.76, 0.11, 2.41], [0.94, 6.28, 4.54], [6.09, 1.64, 7.48], [5.29, 8.56, 9.38], [7.72, 9.97, 4.66], [2.15, 3.87, 4.12]], "Si": [[2.78, 0.85, 5.44], [9.73, 8.79, 2.52], [4.99, 10.3, 1.45], [8.25, 2.39, 11.1], [5.19, 3.67, 2.47], [4.91, 2.4, 6.65], [4.36, 7.39, 8.8], [1.36, 10.7, 9.58], [1.63, 4.94, 5.15], [1.7, 3.2, 0.36], [0.38, 8.45, 0.06], [6.94, 4.98, 0.42], [6.9, 1.26, 2.35], [2.58, 6.29, 0.04], [9.33, 1.33, 6.83], [6.37, 1.59, 9.05], [0.02, 3.44, 7.4], [2.38, 2.63, 3.09], [8.33, 7.94, 7.2], [8.87, 10.99, 4.18], [6.76, 5.72, 8.56]]}}, "density": {"method": "The volume that VASP's r²SCAN+rVV10 gave after the learned potential's quench.", "known_error": "It was 4% from the measured density (root mean square) in 45 oxide glasses and dense films.", "g_per_cm3": 2.27}, "thermal_conductivity": {"method": "Calculated by the harmonic theory of Allen and Feldman, in r²SCAN+rVV10 without spin, by our plane-wave PAW DFT code. That relaxed the cell's atoms again at its volume, to 0.003 eV/Å, and found its force constants by perturbation theory, at 500 eV and Γ. They were interpolated to 4×4×4 wavevectors, with the long-ranged forces of the Born charges. A mode's diffusivity sums its couplings to the others by the heat flux, and we gave that sum's delta function a Gaussian's standard deviation of 1.5 meV, which is four spacings of the lower half of the modes. The modes have Bose–Einstein statistics, and the structure is frozen at every temperature. Anharmonicity, the long free paths of sound waves, any electrons' heat and a film's interfaces are left out.", "known_error": "It usually reads low, and it failed its check on films. For about 55 bulk oxide glasses at room temperature, it gave a median 0.8 of the measured value, and 0.65 to 1.1 for eight in ten. About a quarter of those were measured as diffusivities, which we multiplied by our own heat capacities. For 19 oxide and nitride films the median was 0.8 too, but that range was 0.5 to 1.6, and it predicted the changes between one laboratory's films no better than assuming none. In–Zn and In–Ga–Zn oxides read 0.45 to 0.75, and no oxide of Hf or Zr could be checked. Other temperatures are nearly unchecked, and the cold values can be much lower still, as Si₃N₄'s was at 100 K.", "at_300_k_w_per_m_k": 0.895, "along_x_y_and_z_at_300_k_w_per_m_k": [0.823, 0.928, 0.935], "by_temperature_w_per_m_k": {"100 K": 0.443, "150 K": 0.616, "200 K": 0.738, "250 K": 0.828, "300 K": 0.895, "400 K": 0.989, "500 K": 1.05, "600 K": 1.09}}, "dielectric_response": {"method": "Perturbation theory in r²SCAN+rVV10 by our DFT code, on a shifted 2×2×2 mesh, with the ions' part from the harmonic modes at Γ. One soft mode can dominate that part in a cell.", "known_error": "These weren't themselves checked against measurements. In 356 oxide cells both constants were a median 2% above those of a method in VASP, whose static constant erred by about 25% against measured oxides. That one was 1.6 to 1.8 times too high for five of nine films with much La or Zr, and only 0.4 to 0.6 of the four highest measured constants, those of Nb₂O₅, SrTa₂O₆, LaLuO₃ and a bismuth borate.", "electronic_dielectric_constant": 2.23, "static_dielectric_constant": 4.14, "mean_born_charges_e": {"Al": 2.67, "B": 2.23, "O": -1.61, "Si": 3.22}}, "run_times": ["r²SCAN+rVV10 relaxation, perturbation theory with a field and Allen–Feldman sums in our DFT code (103 atoms): 458 s on 16 vCPUs (AMD EPYC)."]}